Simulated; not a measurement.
{"formula": "Ba2WO3F4", "space_group": "Cc", "property": "Seebeck coefficient against doping and temperature", "of": {"carriers": "electrons"}, "method": {"name": "Boltzmann equation at a constant relaxation time, on HSE06's bands with spin–orbit coupling, as our own script fitted them to its levels and r²SCAN's", "program": "The DFT code and BoltzTraP2 26.3.1"}, "notes": ["BoltzTraP2 interpolated the bands from 297 k-points that symmetry leaves distinct, and misses further points near the edges by about 1 meV.", "Each mass is that of one parabolic band with as many electrons and the same conductivity or Seebeck coefficient.", "While one sign of carrier conducts, the coefficient depends on how the relaxation time changes with energy, and not on its length. The second set of values has scattering in proportion to the density of states, which in doped crystals missed measurements by more, nearly always falling short, and sometimes had the wrong sign.", "The highest power factor is sought among the dopings of 10¹⁷ to 10²¹ per cm³ that give the coefficient the carriers' own sign, and leave the Fermi level within 0.5 eV of the gap.", "Doping only moves the Fermi level in the static crystal's bands, which is crude at 10²¹ per cm³. Phonon drag and polarons are left out, and whether the crystal can be so doped or so heated isn't calculated.", "The remaining notes are on the crystal's structure and ground state.", "In a wide-gap oxide of Ti, V, Nb, Ta, Mo or W, the gap in r²SCAN is typically 0 to 15% below the measured edge of absorption, by our tests.", "With spin–orbit coupling a gap in r²SCAN is usually too narrow, so it needn't be nearer the real one than the gap without."], "caution": "Some of these results are doubtful; see the notes after them.", "structure": {"cell": {"a": 11.481, "b": 9.438, "c": 7.186, "beta": 126.06}, "sites": [["Ba", "4a", 0, 0.1181, 0], ["Ba", "4a", 0.2076, 0.3246, 0.6716], ["W", "4a", 0.3827, 0.031, 0.5483], ["O", "4a", 0.0583, 0.4077, 0.1783], ["O", "4a", 0.2833, 0.1835, 0.3929], ["O", "4a", 0.3674, 0.0607, 0.7919], ["F", "4a", 0.0022, 0.1507, 0.3785], ["F", "4a", 0.1886, 0.0834, 0.893], ["F", "4a", 0.32, 0.4628, 0.0567], ["F", "4a", 0.4619, 0.1664, 0.1905]], "relaxed_in": "r²SCAN", "starting_structure": "a calculated one from the Materials Project"}, "values": {"net_doping_per_cm3": [1e+18, 1e+19, 1e+20, 1e+21], "seebeck_coefficient_microvolt_per_K": {"300 K": [-707, -508, -310, -107], "600 K": [-748, -549, -350, -144], "900 K": [-770, -572, -373, -169]}, "seebeck_coefficient_with_scattering_by_density_of_states_microvolt_per_K": {"300 K": [-716, -518, -324, -142], "600 K": [-778, -579, -380, -173], "900 K": [-788, -590, -390, -180]}, "seebeck_coefficient_by_axis_microvolt_per_K": {"best conducting": {"300 K": [-710, -512, -313, -109], "600 K": [-750, -551, -352, -145], "900 K": [-772, -573, -374, -170]}, "second": {"300 K": [-635, -436, -236, -20], "600 K": [-671, -472, -273, -64], "900 K": [-705, -506, -308, -114]}, "third": {"300 K": [-635, -436, -236, -24], "600 K": [-673, -474, -275, -68], "900 K": [-704, -506, -307, -112]}}, "conductivity_over_relaxation_time_1e18_per_ohm_m_s": {"300 K": [0.011, 0.11, 1.1, 11], "600 K": [0.011, 0.11, 1.1, 11], "900 K": [0.011, 0.11, 1.1, 11]}, "conductivity_over_relaxation_time_by_axis_1e18_per_ohm_m_s": {"best conducting": {"300 K": [0.032, 0.32, 3.2, 34], "600 K": [0.033, 0.33, 3.3, 34], "900 K": [0.033, 0.33, 3.3, 33]}, "second": {"300 K": [0.00082, 0.0082, 0.077, 0.4], "600 K": [0.00046, 0.0045, 0.044, 0.27], "900 K": [0.00032, 0.0032, 0.031, 0.22]}, "third": {"300 K": [0.00078, 0.0078, 0.073, 0.38], "600 K": [0.00044, 0.0044, 0.042, 0.27], "900 K": [0.00031, 0.0031, 0.03, 0.22]}}, "fermi_level_above_the_conduction_band_bottom_eV": {"300 K": [-0.15, -0.09, -0.03, 0.06], "600 K": [-0.34, -0.23, -0.1, 0.05], "900 K": [-0.55, -0.37, -0.19, 0.03]}, "conductivity_mass_in_electron_masses": {"300 K": [2.5, 2.5, 2.5, 2.5], "600 K": [2.5, 2.5, 2.5, 2.5], "900 K": [2.5, 2.5, 2.5, 2.5]}, "seebeck_mass_in_electron_masses": {"300 K": [5.2, 5.2, 5.1, 3.9], "600 K": [3.6, 3.6, 3.5, 2.9], "900 K": [2.8, 2.8, 2.8, 2.4]}, "highest_power_factor_over_relaxation_time_1e10_W_per_m_K2_s": {"300 K": 16, "600 K": 25, "900 K": 32}, "doping_at_that_power_factor_per_cm3": {"300 K": 5e+20, "600 K": 7e+20, "900 K": 9e+20}, "seebeck_coefficient_at_that_power_factor_microvolt_per_K": {"300 K": -176, "600 K": -183, "900 K": -183}, "gap_of_these_bands_eV": 5.21}, "ground_state": {"method": "r²SCAN", "program": "dft", "energy_above_hull_meV_per_atom": 0, "magnetic_order": "none"}, "notes_on_the_results": {"notes": ["The bands are r²SCAN's, corrected by a fit to HSE06's own levels at 49 k-points. Near the edges the fit misses a point that is left out of it by about 13 meV, on average.", "The bands have a gap of 5.21 eV, against a gap of 4.13 eV in r²SCAN with spin–orbit coupling.", "Within 0.3 eV of their bottom, the conduction bands have minima at the zone-boundary point k = (0, 1, 0) (one valley). Here k is in the reciprocal axes of the conventional cell. Near the valence band's top the fit misses one of HSE06's own levels by 42 meV. Valleys with a barrier of under 15 meV between them count as one.", "The values without an axis are for grains of all orientations side by side. In so low a symmetry the axes are the conductivity's principal ones, which are found anew at each doping and temperature. It can conduct under 5% as well along the second and along the third as it does at best, so the coefficient there is of little use."], "on_the_method": {"known_error": "In our only tests with gaps over 1 eV in r²SCAN, on three oxides and TiCoSb, whose gaps reach 2.2 eV, it fell short of all 14 measured coefficients, typically by a third."}}, "run_times": {"this_property": ["r²SCAN+SOC single point with band energies, 6 runs (20 atoms, 32 k-points): from 25 s (bands at 7 k-points) to 2.2 min (bands at 53 k-points) on 16 vCPUs (AMD EPYC), summing to 8.4 min.", "Gaussian-process model of a hybrid's correction to the bands, 4 runs: 1 to 3 s each on 4 vCPUs (AMD EPYC), summing to 8 s.", "HSE06+SOC single point with band energies, 4 runs (20 atoms, 16 k-points, light settings): from 2.8 min (bands at 9 k-points) to 5.4 min (bands at 12 k-points) on 32 vCPUs (AMD EPYC), summing to 16 min.", "BoltzTraP2, band interpolation and Boltzmann transport (20 atoms, 38 bands, 297 irreducible k-points): 8 s on 4 vCPUs (AMD EPYC).", "BoltzTraP2, band interpolation and search for valleys (20 atoms, 38 bands, 297 irreducible k-points): 3 s on 4 vCPUs (AMD EPYC).", "Together these used 11 vCPU-hours."]}}